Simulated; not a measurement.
{"formula": "HfTi5Mn4", "space_group": "P4/mmm", "property": "Bader charges", "method": {"name": "r²SCAN, with Bader's analysis of the density", "program": "our DFT code", "known_error": "In our tests on over 100 crystals, our DFT code's and VASP's mean charges of an element differed by 0.01 e in the median, and by about 0.3 e at most, in perchlorates, where our DFT code's match a calculation with all the electrons."}, "notes": ["Sites are numbered by element in the order of the structure's list, and are given only where an element's atoms differ by 0.05 e or more.", "A Bader charge is not an oxidation state: in a salt it's usually smaller, and in an alloy it also counts how the atoms share the space.", "Our own script averages the atoms' charges, and gives any maximum of the density on a bond between two like atoms of a non-metal or metalloid to those atoms.", "Electrons between the atoms, as in an electride, count as an atom's unless the density has a maximum there.", "The values leave out spin–orbit coupling.", "The remaining notes are on the crystal's structure and ground state.", "r²SCAN can give a metal moments that are too large, or that the real one lacks, and can choose the wrong order."], "caution": "The crystal's structure or ground state is in some doubt; see the notes after the results.", "structure": {"cell": {"a": 3.041, "c": 16.152}, "sites": [["Hf", "1a", 0, 0, 0], ["Ti", "1d", 0.5, 0.5, 0.5], ["Ti", "2h", 0.5, 0.5, 0.1314], ["Ti", "2h", 0.5, 0.5, 0.3098], ["Mn", "2g", 0, 0, 0.2191], ["Mn", "2g", 0, 0, 0.4069]], "relaxed_in": "r²SCAN", "starting_structure": "a calculated one from the Alexandria database"}, "values": {"mean_charges_e": {"Hf": -0.27, "Ti": 1.0, "Mn": -1.18}, "charges_of_unlike_sites_e": {"Ti1": 1.07, "Ti2": 0.85, "Ti3": 1.11, "Mn1": -1.31, "Mn2": -1.05}, "mean_basin_volumes_Å3": {"Hf": 22.6, "Ti": 11.3, "Mn": 17.6}}, "ground_state": {"method": "r²SCAN", "program": "our DFT code", "energy_above_hull_meV_per_atom": 44, "magnetic_order": "ferrimagnetic", "kind_of_order_is_decided_in_this_method": false}, "notes_on_the_results": {"notes": ["The remaining notes are on the crystal's structure and ground state.", "The magnetic order is undecided, since the lowest states are too close to rank with confidence."]}, "run_times": {"this_property": ["Our DFT code, r²SCAN single point with Bader charges (10 atoms, 576 k-points, spin-polarised): 2.2 min on 4 vCPUs (AMD EPYC)."]}}